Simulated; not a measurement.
{"formula": "Y3Al5O12", "space_group": "Ia-3d", "property": "sound speeds, the Debye temperature, and rough estimates of the thermal conductivity", "method": {"name": "Christoffel's equation for sound, starting from the crystal as relaxed in RPBE", "program": "dft", "run_in": "RPBE", "by_quantity": ["Debye temperature, longitudinal speed of sound, transverse speed of sound: RPBE, from the elastic constants"], "in_general": "The elastic constants, from strained cells in the ground state's own method, give the speeds and the Debye temperature. Cahill's model gives the conductivity of a glass, and Slack's formula a rough one for the crystal, with no scattering calculated and the anharmonicity guessed from Poisson's ratio. In our test on 51 measured crystals, with r²SCAN's elastic constants, Slack's was typically off by a factor of 2.6, either way. The ground state's own program gives the stresses. Our own scripts fit the elastic constants to them, and apply the published formulas."}, "values": {"longitudinal_sound_speed_of_a_polycrystal_in_km/s": 8.14, "shear_sound_speed_of_a_polycrystal_in_km/s": 4.75, "Debye_mean_of_the_sound_speeds_in_km/s": 5.27, "highest_sound_speed_in_any_direction_in_km/s": 8.21, "lowest_sound_speed_in_any_direction_in_km/s": 4.62, "acoustic_impedance_of_a_polycrystal_in_MRayl": 35.3, "Debye_temperature_from_the_elastic_constants_in_K": 698, "least_lattice_thermal_conductivity_at_300_K_by_Cahill's_model_in_W/(m_K)": 1.44, "lattice_thermal_conductivity_at_300_K_by_Slack's_formula_in_W/(m_K)": 6.1}, "structure": {"cell": {"a": 12.21}, "sites": [["Y", "24c", 0.125, 0, 0.25], ["Al", "16a", 0, 0, 0], ["Al", "24d", 0.375, 0, 0.25], ["O", "96h", 0.03, 0.0498, 0.6494]], "relaxed_in": "RPBE", "starting_structure": "a measured one from the Crystallography Open Database"}, "notes_on_the_results": {"notes": ["Sound, from the elastic constants by the DFT code's RPBE: in a polycrystal 8.14 km/s lengthwise and 4.75 in shear, from a bulk modulus of 157 GPa, a shear modulus of 97.8 GPa and a density of 4.33 g/cm³. Its acoustic impedance is 35.3 MRayl.", "The three waves' speeds in km/s are 8.04, 4.84 and 4.84 along a. Over all directions they range from 4.62 to 8.21.", "Debye temperature: 698 K, from a mean speed of 5.27 km/s, which is over the single crystal's directions and weights the slowest waves most.", "Cahill's model gives 1.44 W/(m K) at 300 K for the conductivity that its lattice would have as a glass, which is roughly the least that it could have.", "Slack's formula gives 6.1 W/(m K) at 300 K, for 80 atoms in the primitive cell and a Grüneisen parameter of 1.46, which is only guessed from Poisson's ratio, 0.24. No scattering of phonons was calculated."]}, "run_times": {"this_calculation": ["RPBE relaxation in a fixed cell for the elastic constants, 2 runs (80 atoms, 3×3×3 k-mesh, 5 steps): 23 to 26 s each on 16 vCPUs (AMD EPYC)."]}}